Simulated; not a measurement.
{"formula": "Cs3ZnSn4", "space_group": "Pmmn", "property": "electric field gradients and quadrupole couplings", "method": {"name": "r²SCAN", "program": "dft", "known_error": "In our tests on 74 crystals, 83 quadrupole couplings of various elements lay typically 10% from the measured ones, and within 25% four times in five, though small ones can be far off."}, "notes": ["The gradients are for atoms at rest. Vzz is the tensor's principal value of largest size. A coupling is the size of eQVzz/h, for the isotope's tabulated quadrupole moment Q (Stone, IAEA, INDC(NDS)-0833, 2021). A site's number counts its element's sites in the structure's order.", "Spin–orbit coupling is left out, which can move the gradients at and beside Sn. In our tests it moved some heavy elements' by next to nothing, and Bi's in Bi₂Se₃ by over half."], "caution": "Some of these results are doubtful; see the notes after them.", "structure": {"origin_choice": 2, "cell": {"a": 7.618, "b": 14.176, "c": 6.384}, "sites": [["Cs", "2a", 0.25, 0.25, 0.0537], ["Cs", "4e", 0.25, 0.0144, 0.6615], ["Zn", "2b", 0.25, 0.75, 0.8124], ["Sn", "4e", 0.25, 0.6365, 0.1569], ["Sn", "4f", 0.5469, 0.25, 0.5402]], "relaxed_in": "r²SCAN", "starting_structure": "a calculated one from the Alexandria database"}, "values": {"sites": {"Cs1": {"Vzz_1e21_V_per_m2": 11.5, "asymmetry": 0.37, "isotope": "133Cs", "quadrupole_coupling_size_MHz": 0.958, "highest_NQR_line_MHz": 0.202}, "Cs2": {"Vzz_1e21_V_per_m2": -6.17, "asymmetry": 0.14, "isotope": "133Cs", "quadrupole_coupling_size_MHz": 0.512, "highest_NQR_line_MHz": 0.11}, "Zn": {"Vzz_1e21_V_per_m2": -6.64, "asymmetry": 0.52, "Vzz_axis": "along c", "isotope": "67Zn", "quadrupole_coupling_size_MHz": 19.6, "highest_NQR_line_MHz": 5.6}, "Sn1": {"Vzz_1e21_V_per_m2": 8.69, "asymmetry": 0.97}, "Sn2": {"Vzz_1e21_V_per_m2": 7.2, "asymmetry": 0.6}}}, "ground_state": {"method": "r²SCAN", "program": "dft", "energy_above_hull_meV_per_atom": 24, "magnetic_order": "none"}, "notes_on_the_results": {"notes": ["At Cs1, Cs2, Sn1 and Sn2, a coarser mesh of k-points may change the gradient by up to a quarter, or by 0.04 × 10²¹ V/m² where it is small.", "Where the asymmetry is near 1, Vzz's sign and axis say little."]}, "run_times": {"this_property": ["r²SCAN single point with electric field gradients, 2 runs (16 atoms): 31 s (280 k-points) and 32 s (144 k-points) on 16 vCPUs (Intel Xeon)."]}}